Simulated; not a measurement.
{"formula": "GdAlO3", "space_group": "Pnma", "property": "core-level shift in X-ray photoemission", "of": {"line": "Al 2p", "reference": "aluminium, in space group 225"}, "method": {"name": "r²SCAN without spin–orbit coupling, with a core electron taken out of one atom in a supercell of 80 atoms, and the valence electrons relaxed (ΔSCF). Our own script subtracts the reference crystal's result", "program": "VASP 6.6.1, with our DFT code and pydefect 0.10.1 for a charged supercell's images", "known_error": "Our only tests on magnets were ten lines of Fe, Co, Ni, NiO, Co₃Sn₂S₂, CuBi₂O₄ and VN (to which r²SCAN gives moments), of which divalent Cu's lay 1.5 eV below the measured one, and the others from 0.7 below to 0.4 above, while in ionic oxides without moments most lines were about 1 eV too high."}, "notes": ["The spins were started in the crystal's antiferromagnetic order. The reference, aluminium, is calculated with no moments allowed, so any shift includes what the moments themselves do.", "The hole leaves the supercell charged. The screening part includes a correction of +0.48 eV for its periodic images, with the electrons' permittivity of 4.5 to 4.7 that our DFT code gives in PBEsol.", "Where Al is bonded to oxygen or fluorine, as here, its line is less sure than usual. In our tests on oxides, a second code's shifts differed from VASP's by 0.3 to 0.5 eV.", "Counted from the valence band's top, as the known error's measurements of such crystals are too, a shift tells as much of that top as of the atom's charge. Counted from the Fermi level, as most spectra are, the line would lie higher by up to that top's real distance from the conduction band. The top is r²SCAN's, whose error differs between kinds of state, so a small shift between two crystals with unlike tops may be the functional's.", "The f states of Gd are treated as ordinary bands, without spin–orbit coupling or a correction for their correlation. If they lie at the valence band's top, the energy, which is counted from there, is less sure than usual.", "A positive shift is a higher binding energy than the reference's. The initial-state part is from the level's depth in the ground state, and the screening part is positive where the hole is screened less well than in the reference. Satellites, vibrations and surfaces are left out.", "The level's depth is from the crystal's own cell, and the screening part from two runs of the supercell with the same settings, with the hole and without. There the hole's atom is a species of its own, and the others may have softer PAW files.", "The reference was calculated at its measured structure.", "The remaining notes are on the crystal's structure and ground state.", "The gap in r²SCAN is typically 20 to 30% too narrow, by our tests.", "r²SCAN can choose the wrong magnetic order, or give one to a crystal that really has none."], "values": {"binding_energy_from_the_valence_band_top_eV": 71.61, "binding_energy_shift_eV": -1.09, "initial_state_part_eV": -3.21, "screening_part_eV": 2.12, "counted_from": "the valence band's top", "reference_counted_from": "the Fermi level"}, "structure": {"cell": {"a": 5.307, "b": 7.444, "c": 5.247}, "sites": [["Gd", "4c", 0.0396, 0.25, 0.4911], ["Al", "4a", 0, 0, 0], ["O", "4c", 0.4849, 0.25, 0.5742], ["O", "8d", 0.2147, 0.5395, 0.7152]], "relaxed_in": "r²SCAN", "starting_structure": "a measured one from the Crystallography Open Database"}, "ground_state": {"method": "r²SCAN", "program": "our DFT code", "energy_above_hull_meV_per_atom": 0, "magnetic_order": "antiferromagnetic"}, "run_times": {"this_property": ["Our DFT code, PBEsol DFPT permittivity and Born charges with their ground state (20 atoms, 54 k-points, 96-point k-mesh for the field's response in a reduced basis, spin-polarised): 2.0 min on 16 vCPUs (AMD EPYC).", "pydefect, image-charge correction: 2 s on 4 vCPUs (AMD EPYC).", "Its runs, timed or not, include those on its reference."]}}